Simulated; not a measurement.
{"material": "amorphous SiO₂/largely crystalline HfO₂ with an oxide layer of 50% La and 50% Pr", "family": "dipole layers between amorphous silica and largely crystalline hafnia", "design": {"dopant": "Pr", "codopant": "La", "share": 50}, "added_cations_1e14_per_cm2": {"La": 3.63, "Pr": 3.63}, "method": "Learned potentials made this structure. NEP89 quenched the two films, and PET-MAD relaxed them, and then, with every mass set to 25 u, melted the middle of the stack at 5000 K, held it at 3200 K for 4.5 ps, cooled it to 1400 K in 9 ps and then to 100 K, and relaxed it. r²SCAN in our DFT code at 500 eV (PAW, Γ point, dipole correction) then relaxed it for up to 12 steps, towards 0.12 eV/Å. Atoms tagged 0 stayed where the potentials put them, and those tagged 2 moved as one body. The undoped stacks' and crystalline oxides' values were calculated beforehand in our DFT code, with the same PAW files. A threshold shift is the vacuum step of a blank, which is the same stack with a layer of HfO₂, less this stack's. The learned potential is poor for open 4f shells, so it melted La in place of Pr, and only the DFT relaxation tells the two apart. There Pr is trivalent, with its 4f electrons held in the core, so their levels are left out of the gap.", "check_against_measurements": "This method missed its check: for six elements, differences between mean shifts were 0.32 V off, where 0.25 was allowed and predicting no change gives 0.44. That supports a large change's direction, and not its size. The other quantities are unchecked. No measured shift was compared for Pr.", "limits": "There is no silicon channel, gate metal or fixed charge, and the layer was put at the interface by hand. The potentials have no explicit long-range electrostatics. PET-MAD's energies favour large dipoles more than r²SCAN's do, so it probably exaggerates differences between layers. The slab's free faces can set its gap. The melt's height is fixed by an assumed volume for each oxide, which the added thickness mostly repeats.", "note": "This is one small glass. Its step scatters from glass to glass by 0.6 to 1.2 V, depending on the layer, so only the mean of many is a prediction. A state's shares are as our DFT code divides it among the atoms, and another division would give other shares.", "caution": "Some of these results are doubtful; see the notes after them.", "zero_of_the_shifts": "The blank only adds HfO₂ to HfO₂, which should shift nothing, yet its vacuum step lies 0.26 ± 0.05 V from that of the stack with no layer, for an unknown cause. So the zero of these shifts is unsure by about that much, and those from the blank were mostly more negative than the measured ones.", "threshold_shift_of_all_cells_V": {"mean": -0.665, "standard_error": 0.074, "cells": 126, "mean_from_the_stack_with_no_layer": -0.4}, "r2SCAN": {"vacuum_step_hafnia_less_silica_eV": -0.142, "slab_gap_eV": 4.207, "highest_filled_state_shares": {"O": 0.96, "Si": 0.0, "Hf": 0.04, "La": 0.0, "Pr": 0.0}, "lowest_empty_state_shares": {"O": 0.58, "Si": 0.18, "Hf": 0.05, "La": 0.13, "Pr": 0.06}, "threshold_shift_V": -1.466, "largest_force_left_eV_per_angstrom": 0.11, "dopants": {"La": {"effective_coordination_number": 5.94, "oxygen_bond_angstrom": 2.47, "share_of_its_oxygens_on_Si": 0.31, "share_of_its_oxygens_on_Hf": 0.85}, "Pr": {"effective_coordination_number": 5.47, "oxygen_bond_angstrom": 2.421, "share_of_its_oxygens_on_Si": 0.33, "share_of_its_oxygens_on_Hf": 0.76}}, "Si_O_Si_bridges": 42, "oxygens_on_one_Si": 12, "O_O_bonds": 0}, "structure_from_the_learned_potentials": {"cell_angstrom": [10.5, 10.5, 29.0], "elements": "O O O Si O Si O Si O O O Si Si O Si O Si O O Si O O O Si Si O O O Si Si O Si O Si O Si O Si O Si O O Si O Si O O O O Si O O O O O O O O O O Si O Si O Si O O O O O Si O Hf Hf O Hf O O O O O O Hf O Hf Hf O Hf O Hf O O O O O Hf Hf Hf O O Hf O Hf O O O O Hf Hf O O O Hf O O O Hf O O Hf O O O Hf O O O O O O Hf O Hf O O O Hf O O Hf O O Hf O La Pr O O O La La O Pr Pr O O La O O O Pr O O O", "tags": "11101001101000111110100100000011100101010110010010110101001111001000111022211212212212111122111211121212112121212212112221222121211121221212122111111111111111111111", "positions_angstrom": [[2.601, 5.946, 9.782], [4.527, 2.381, 16.084], [5.079, 1.877, 13.037], [3.048, 6.274, 8.252], [6.049, 6.047, 9.813], [3.704, 4.766, 5.787], [3.866, 1.414, 7.297], [4.35, 0.451, 12.85], [9.655, 7.687, 13.169], [5.513, 8.206, 5.172], [6.96, 1.266, 15.605], [8.765, 9.824, 6.105], [5.03, 0.634, 8.114], [2.208, 0.648, 5.348], [2.547, 9.546, 11.172], [4.054, 10.21, 14.205], [5.67, 7.289, 8.811], [4.709, 0.207, 9.616], [8.322, 1.461, 9.692], [8.962, 6.721, 6.296], [2.87, 5.28, 12.51], [8.94, 5.704, 7.576], [10.147, 10.12, 5.26], [2.003, 5.299, 11.145], [7.987, 1.631, 8.092], [7.657, 6.452, 5.326], [0.04, 3.918, 8.733], [5.44, 9.821, 7.223], [5.764, 9.775, 5.616], [8.961, 4.293, 8.372], [3.079, 0.466, 11.835], [5.156, 9.471, 10.568], [10.237, 10.289, 9.606], [3.611, 1.467, 5.697], [2.461, 5.691, 5.184], [7.807, 4.19, 13.23], [8.666, 0.412, 7.295], [9.507, 0.829, 10.6], [1.766, 6.825, 7.431], [1.107, 0.048, 8.792], [6.324, 6.992, 7.37], [8.067, 4.369, 9.694], [5.703, 1.39, 16.598], [6.371, 1.542, 8.164], [6.106, 6.777, 5.764], [2.233, 9.794, 9.62], [8.414, 3.063, 7.442], [5.112, 5.533, 5.361], [1.364, 1.674, 8.788], [1.471, 6.856, 5.822], [6.178, 8.561, 9.712], [8.412, 6.534, 11.117], [4.819, 0.511, 5.02], [9.183, 5.079, 13.135], [8.879, 8.308, 6.701], [6.819, 4.616, 11.957], [3.632, 4.993, 7.408], [3.628, 3.132, 5.374], [0.514, 5.922, 11.501], [10.447, 2.148, 10.919], [9.627, 6.406, 12.229], [8.358, 2.692, 13.226], [1.202, 9.896, 5.767], [1.726, 8.403, 5.287], [7.309, 5.443, 10.63], [1.096, 9.805, 7.371], [4.09, 7.516, 8.45], [7.354, 10.024, 5.288], [5.647, 10.146, 11.977], [1.844, 3.711, 10.683], [0.823, 2.892, 9.734], [10.402, 6.494, 5.554], [4.106, 9.426, 23.546], [9.363, 9.421, 23.558], [5.253, 0.672, 23.98], [3.446, 9.94, 19.899], [1.401, 4.207, 20.3], [0.327, 2.42, 22.161], [1.14, 8.594, 14.957], [5.579, 5.924, 22.161], [5.249, 4.175, 23.975], [2.288, 9.558, 18.393], [4.102, 5.922, 23.545], [8.109, 2.421, 21.975], [5.467, 8.544, 17.188], [1.444, 0.672, 22.443], [9.824, 3.5, 18.649], [0.123, 9.563, 13.491], [5.143, 9.051, 19.164], [0.305, 9.512, 19.247], [0.33, 9.422, 22.162], [8.104, 5.924, 21.974], [1.897, 2.368, 17.89], [3.556, 6.683, 19.321], [6.467, 2.014, 17.921], [1.439, 7.671, 22.439], [3.256, 3.661, 17.104], [5.694, 2.387, 19.721], [6.686, 7.406, 20.37], [2.813, 0.677, 23.918], [0.75, 2.372, 19.516], [0.006, 7.667, 23.973], [5.21, 5.828, 19.72], [5.249, 7.673, 23.976], [9.968, 3.01, 15.846], [6.761, 0.707, 20.337], [8.067, 0.673, 23.936], [1.713, 6.033, 19.459], [4.104, 2.422, 23.548], [4.12, 1.244, 19.667], [2.852, 5.919, 21.956], [6.839, 4.546, 14.484], [1.44, 4.17, 22.44], [2.858, 9.433, 21.958], [7.376, 9.421, 17.726], [5.584, 9.425, 22.166], [10.3, 4.655, 16.985], [8.357, 5.394, 17.042], [2.809, 4.174, 23.914], [9.361, 2.418, 23.557], [0.324, 5.92, 22.157], [10.372, 9.614, 17.285], [8.064, 7.673, 23.931], [6.694, 4.173, 22.457], [0.006, 4.169, 23.975], [2.371, 3.772, 15.096], [2.856, 2.42, 21.957], [6.042, 6.48, 18.058], [2.81, 7.674, 23.908], [9.084, 8.432, 19.577], [7.255, 9.321, 19.718], [8.983, 9.916, 14.767], [9.358, 5.919, 23.556], [3.883, 8.6, 11.082], [8.063, 4.172, 23.931], [8.113, 9.43, 21.975], [6.513, 5.65, 16.216], [0.01, 0.67, 23.978], [1.287, 7.829, 20.312], [6.698, 0.674, 22.46], [3.723, 8.098, 16.332], [5.583, 2.423, 22.167], [6.694, 7.674, 22.458], [4.496, 4.019, 18.779], [2.528, 10.219, 16.025], [2.358, 6.543, 15.257], [6.555, 4.254, 20.314], [0.961, 0.787, 14.175], [0.164, 6.038, 15.565], [8.967, 1.101, 17.012], [4.392, 3.893, 13.835], [9.847, 0.846, 19.18], [7.394, 0.576, 13.48], [9.29, 7.951, 16.07], [10.461, 6.293, 18.46], [1.349, 8.966, 12.008], [8.58, 5.975, 19.627], [4.948, 10.479, 16.834], [1.534, 0.521, 20.345], [6.69, 7.519, 15.742], [0.454, 2.93, 13.811], [4.544, 5.131, 15.942], [9.23, 0.125, 12.014], [1.958, 5.185, 17.478]]}, "structure_after_r2SCAN": {"cell_angstrom": [10.5, 10.5, 29.0], "elements": "O O O Si O Si O Si O O O Si Si O Si O Si O O Si O O O Si Si O O O Si Si O Si O Si O Si O Si O Si O O Si O Si O O O O Si O O O O O O O O O O Si O Si O Si O O O O O Si O Hf Hf O Hf O O O O O O Hf O Hf Hf O Hf O Hf O O O O O Hf Hf Hf O O Hf O Hf O O O O Hf Hf O O O Hf O O O Hf O O Hf O O O Hf O O O O O O Hf O Hf O O O Hf O O Hf O O Hf O La Pr O O O La La O Pr Pr O O La O O O Pr O O O", "tags": "11101001101000111110100100000011100101010110010010110101001111001000111022211212212212111122111211121212112121212212112221222121211121221212122111111111111111111111", "positions_angstrom": [[2.578, 5.943, 9.765], [4.355, 2.395, 15.892], [5.017, 1.823, 12.972], [3.048, 6.274, 8.252], [5.983, 5.998, 9.765], [3.704, 4.766, 5.787], [3.866, 1.414, 7.297], [4.285, 0.402, 12.794], [9.539, 7.667, 13.109], [5.513, 8.206, 5.172], [6.801, 1.273, 15.423], [8.765, 9.824, 6.105], [5.03, 0.634, 8.114], [2.208, 0.648, 5.348], [2.507, 9.498, 11.128], [3.945, 10.114, 14.1], [5.661, 7.276, 8.805], [4.711, 0.181, 9.602], [8.32, 1.482, 9.68], [8.962, 6.721, 6.296], [2.781, 5.428, 12.507], [8.94, 5.704, 7.576], [10.147, 10.12, 5.26], [1.935, 5.361, 11.139], [7.987, 1.631, 8.092], [7.657, 6.452, 5.326], [0.04, 3.918, 8.733], [5.44, 9.821, 7.223], [5.764, 9.775, 5.616], [8.961, 4.293, 8.372], [3.04, 0.432, 11.746], [5.124, 9.426, 10.546], [10.246, 10.318, 9.567], [3.611, 1.467, 5.697], [2.461, 5.691, 5.184], [7.726, 4.144, 13.138], [8.666, 0.412, 7.295], [9.503, 0.834, 10.568], [1.766, 6.825, 7.431], [1.129, 0.064, 8.784], [6.324, 6.992, 7.37], [8.046, 4.355, 9.674], [5.543, 1.415, 16.41], [6.371, 1.542, 8.164], [6.106, 6.777, 5.764], [2.242, 9.756, 9.565], [8.414, 3.063, 7.442], [5.112, 5.533, 5.361], [1.405, 1.692, 8.81], [1.471, 6.856, 5.822], [6.178, 8.535, 9.706], [8.315, 6.542, 11.052], [4.819, 0.511, 5.02], [9.101, 5.033, 13.012], [8.879, 8.308, 6.701], [6.723, 4.58, 11.883], [3.632, 4.993, 7.408], [3.628, 3.132, 5.374], [0.425, 5.954, 11.412], [10.448, 2.142, 10.913], [9.531, 6.396, 12.161], [8.283, 2.65, 13.078], [1.202, 9.896, 5.767], [1.726, 8.403, 5.287], [7.246, 5.417, 10.587], [1.096, 9.805, 7.371], [4.09, 7.516, 8.45], [7.354, 10.024, 5.288], [5.605, 10.088, 11.954], [1.809, 3.748, 10.73], [0.831, 2.905, 9.748], [10.402, 6.494, 5.554], [3.921, 9.472, 23.33], [9.178, 9.467, 23.342], [5.068, 0.719, 23.764], [3.306, 9.979, 19.713], [1.219, 4.26, 20.086], [0.142, 2.467, 21.946], [1.01, 8.562, 14.841], [5.393, 5.971, 21.945], [5.064, 4.222, 23.76], [2.147, 9.56, 18.234], [3.917, 5.968, 23.33], [7.924, 2.467, 21.76], [5.344, 8.576, 16.982], [1.259, 0.719, 22.228], [9.642, 3.549, 18.474], [0.024, 9.554, 13.397], [5.001, 9.1, 18.953], [0.147, 9.544, 19.072], [0.144, 9.469, 21.947], [7.919, 5.971, 21.759], [1.712, 2.421, 17.714], [3.418, 6.734, 19.14], [6.286, 2.062, 17.725], [1.254, 7.718, 22.224], [3.107, 3.68, 16.945], [5.524, 2.428, 19.524], [6.512, 7.454, 20.163], [2.628, 0.724, 23.703], [0.555, 2.417, 19.34], [-0.179, 7.713, 23.758], [5.064, 5.879, 19.538], [5.063, 7.719, 23.761], [9.823, 3.011, 15.686], [6.581, 0.748, 20.129], [7.882, 0.719, 23.721], [1.577, 6.081, 19.254], [3.918, 2.468, 23.332], [3.957, 1.283, 19.448], [2.667, 5.965, 21.741], [6.765, 4.491, 14.392], [1.255, 4.217, 22.225], [2.673, 9.48, 21.743], [7.258, 9.448, 17.529], [5.399, 9.472, 21.951], [10.167, 4.668, 16.798], [8.249, 5.481, 16.84], [2.624, 4.22, 23.699], [9.176, 2.465, 23.342], [0.139, 5.966, 21.942], [10.249, 9.627, 17.119], [7.878, 7.72, 23.716], [6.509, 4.22, 22.242], [-0.179, 4.216, 23.76], [2.244, 3.798, 14.899], [2.671, 2.467, 21.742], [5.909, 6.503, 17.866], [2.625, 7.721, 23.693], [8.928, 8.452, 19.388], [7.098, 9.368, 19.518], [8.867, 9.908, 14.634], [9.173, 5.965, 23.341], [3.847, 8.552, 11.045], [7.878, 4.218, 23.716], [7.928, 9.477, 21.76], [6.392, 5.694, 16.052], [-0.175, 0.716, 23.763], [1.114, 7.858, 20.112], [6.513, 0.72, 22.245], [3.605, 8.081, 16.182], [5.398, 2.469, 21.952], [6.508, 7.72, 22.242], [4.313, 4.059, 18.593], [2.375, 10.197, 15.907], [2.257, 6.508, 15.063], [6.385, 4.296, 20.108], [0.872, 0.764, 14.055], [0.038, 5.997, 15.352], [8.814, 1.065, 16.818], [4.32, 3.872, 13.723], [9.658, 0.864, 19.008], [7.314, 0.566, 13.341], [9.189, 7.907, 15.919], [10.336, 6.35, 18.231], [1.278, 8.934, 11.923], [8.438, 6.018, 19.415], [4.799, 10.505, 16.664], [1.37, 0.567, 20.137], [6.592, 7.538, 15.535], [0.36, 2.932, 13.699], [4.422, 5.144, 15.747], [9.172, 0.092, 11.935], [1.837, 5.228, 17.273]]}, "notes_on_the_results": {"known_limit": "Where our DFT code holds a lanthanide's 4f shell in the core, it uses pslibrary's PAW files with an added f projector. That projector was set by agreement with VASP, so a repeat in VASP isn't wholly independent. "}, "run_times": ["melt and quench of 2 cells with the learned potential PET-MAD, 64 runs (164 atoms): 2,612 to 6,873 s each on 4 vCPUs (AMD EPYC, Intel Xeon).", "r²SCAN relaxation in our DFT code, 126 runs (164 atoms): 172 to 1,145 s each on 16 vCPUs (AMD EPYC, Intel Xeon).", "HSE06 single point in our DFT code, 4 runs (164 atoms): 485 to 807 s each on 16 vCPUs (AMD EPYC, Intel Xeon)."]}